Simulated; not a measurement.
{"formula": "Zr3Fe2Si3", "space_group": "Cmcm", "property": "barrier to an atom's migration", "of": {"atom": "Si", "mechanism": "interstitial", "path": "the easiest"}, "method": {"name": "r²SCAN in a supercell, on paths from nudged elastic bands in the learned potential PET-OMat", "program": "The DFT code, with UPET 0.3.1 and ASE 3.30 for the paths", "known_error": ""}, "notes": ["The barrier is the least energy, above the lowest form of one isolated interstitial, at which the hops that were found join into an endless path. The energy to make the interstitial, its binding to other defects, and zero-point motion are left out.", "The supercell has 64 atoms and repeats every 7.7 Å, with the crystal's lattice held. The interstitial is neutral, since the crystal is a metal.", "The potential's own figures, the hops' lengths and the size corrections come from structures that the learned potential PET-OMat relaxed and DFT didn't. The potential was trained on PBE.", "Each energy has its own size correction, for the strain between the defect and its periodic copies, which the potential finds in a cell of 320 atoms.", "The search follows a limited number of forms and hops, and can miss a lower path.", "Fixed settings of the search for hops, unless a run says otherwise: BFGS relaxes the defect's forms to 0.015 eV/Å or for 150 steps, whichever comes first. Each hop is first relaxed halfway along, in up to 5 of the roomiest ways past the atoms in between. Only hops that may bear on a barrier, and a few more, get a band, by one of those ways. Another way gets one only if its middle lies below that band's top, so a lower way can be missed. A band starts with 5 to 9 images between its ends, and has springs of 1 eV/Å² and the improved tangent. FIRE moves it to 0.3 eV/Å or for 25 steps, and then, with its top image climbing and looser limits for the others, to 0.04 eV/Å or for 80 steps. A band that passes a resting place is split there. A top image that hasn't settled is then moved on its own, by BFGS. A hop is given up if its ends relax to other places, if over 0.12 eV/Å is left on its top image, or if an atom jumps over 2.2 Å between images. In a larger cell BFGS relaxes each form and saddle to 0.01 eV/Å or for 110 steps, with a saddle kept from moving along its unstable mode, or along its band if none is found. It counts as lost there if its fastest atom's distance to one of its 4 nearest neighbours changes by over 0.3 Å. Any band still running 120 minutes into the search is stopped, and so is any relaxation at 180 minutes.", "Fixed settings of the denser bands in PET-OMat: up to 12 hops that still have no saddle, and may decide the easiest path or the barrier that was asked for, get such bands from two starts, and keep the lower. Those have 7 to 35 images between their ends, whatever number the run has set, and springs of 5 eV/Å². FIRE moves them whole for up to 250 steps, and only then do their top images climb, by BFGS. They are given up 220 minutes into the search, and in this potential the search's other two limits on time are 180 minutes longer than usual.", "Fixed settings of DFT's correction of a hop: it takes up to 10 quasi-Newton steps, which start from the potential's force constants and move no atom over 0.2 Å. They end once the next is predicted to change the energy by under 0.02 eV, or 0.06 after the last that is allowed, and that change is added. A saddle whose first forces reach 0.15 eV/Å (rms) is also tested by a step off it, if any step is left.", "The remaining notes are on the crystal's structure and ground state.", "r²SCAN puts the magnetic metals Cr, Fe and Co too low in energy beside many of their compounds, so one that has been made can seem unstable, most of all where that element is among its competing phases.", "r²SCAN can give a metal moments that are too large, or that the real one lacks, and can choose the wrong order."], "caution": "Some of these results are doubtful; see the notes after them.", "structure": {"cell": {"a": 3.831, "b": 10.148, "c": 13.158}, "sites": [["Zr", "4c", 0, 0.1327, 0.25], ["Zr", "8f", 0, 0.4227, 0.1157], ["Fe", "8f", 0, 0.2766, 0.5836], ["Si", "4c", 0, 0.8335, 0.25], ["Si", "8f", 0, 0.1099, 0.042]], "relaxed_in": "r²SCAN", "starting_structure": "a calculated one from the Materials Project"}, "values": {"barrier_eV": 3.02, "path_crosses_the_crystal": "in the ab plane", "hops_calculated_in_DFT": [{"between": "two like interstitial sites", "atoms_move_by_Å": [3.41, 2.25], "saddle_above_the_lowest_form_eV": 3.02}], "neighbours_of_the_atom_that_moves_farthest": {"at_the_limiting_saddle": "2 Si at 2.31 to 2.57 Å and 3 Zr at 2.31 to 2.64 Å", "nearest_other_atom_there": "Zr at 2.98 Å", "nearest_Si_when_it_is_on_its_lattice_site": "9 at 3.83 to 4.04 Å"}, "size_correction_in_the_barrier_eV": 0.05, "by_the_learned_potential_alone": {"barrier_eV": 2.51, "energies_along_the_limiting_hop_without_size_correction_eV": [0.0, 0.4, 1.1, 1.53, 2.12, 2.47, 1.8, 0.6, 0.0], "limiting_hop_bows_by_Å": 0.5}}, "ground_state": {"method": "r²SCAN", "program": "dft", "energy_above_hull_meV_per_atom": 27, "magnetic_order": "antiferromagnetic", "kind_of_order_is_decided_in_this_method": false}, "notes_on_the_results": {"notes": ["As the potential relaxes it, without DFT, the interstitial is at (0.50, 0.11, 0.25), with 1 Si at 2.38 Å, 2 Fe at 2.39 Å and 4 Zr at 2.42 to 2.68 Å.", "The supercell's net moment is 0.6 μB with the interstitial at rest, and 0.0 at the saddle. Each was started from one pattern of spins, and other states of the spins or orbitals, which weren't searched, could shift the barrier.", "On the potential's interstitial and saddle, r²SCAN found forces of 0.22 eV/Å (rms). Relaxing them in r²SCAN moved atoms by up to 0.08 Å. That took 3 steps for the interstitial and 3 steps for the saddle.", "Of 5 candidate hops, the potential has a finished band for 4. The search dropped 1 of the 5 beforehand, for lying over about 5 eV halfway or for sliding to another resting place. With no correction for the cell's size, it has the limiting hop's top at 2.47 eV. The lowest hop that this calculation left to the potential is one in which 2 atoms move together, by 3.34 and 3.34 Å, with its top at 3.34 eV.", "No barrier is given for all three directions, since the search in the learned potential failed to reach the saddle of a hop that may decide the barrier.", "To the potential this lattice is stretched, with a mean tension of 3.0 GPa, which can shift its own values. PET-OMat takes no spins as input, and learned mostly from parallel ones.", "In the supercell the potential has 2.47 eV for the saddle that limits its own easiest path, and on the same structures, with no atom moved, a second potential, MACE-MPA-0, has 2.37 eV.", "The remaining notes are on the crystal's structure and ground state.", "The magnetic order is undecided, since the lowest states are too close to rank with confidence.", "In its magnetic order, a distortion shifts atoms by up to 0.02 Å, which is averaged out in the structure that is given."]}, "run_times": {"this_property": ["The learned potential PET-OMat, relaxations and nudged elastic bands for an interstitial's hops, then single points of the smaller cell in MACE-MPA-0 (65 atoms, at least 4 paths, minima and saddles relaxed again with 321 atoms): 91 min on 16 vCPUs (AMD EPYC).", "The learned potential PET-OMat, finite-difference Hessian to precondition DFT's steps, 2 runs (65 atoms): 47 to 48 s each on 4 vCPUs (AMD EPYC).", "r²SCAN single point, 9 runs (65 atoms, 48 k-points, spin-polarised): 2.4 to 9.7 min each on 16 vCPUs, summing to 37 min.", "Together these used 34 vCPU-hours."]}}